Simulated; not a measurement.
{"formula": "MgNiPt2", "space_group": "I4/mmm", "property": "relaxed structure and formation energy", "method": {"name": "r²SCAN", "program": "our DFT code", "known_error": "On magnetic metals in our tests, it missed measured formation enthalpies by 0.08 eV per atom and volumes by 2% on average. Its competing phases and elements may have used any of our builds. Put on one zero, their energies agreed within 0.13 meV per atom in nine of ten, but about one magnetic run in fifty ended in another state."}, "notes": ["A learned potential took the relaxation's first steps, and DFT finished it. No distortion of lower symmetry was looked for, except any that an order of spins or orbitals brings, so the crystal may be unstable against one.", "The values with spin–orbit coupling rest on a further run, with no atom moved and the spins started along c. All the others leave it out. In our tests on six compounds, our DFT code and VASP differed by 0.01 eV per atom on average in the coupling's effect on the formation energy.", "The hull is built from a list of measured and predicted phases of these elements, in the same method. Most of those were relaxed by a learned potential and then loosely by DFT, which in a few left the potential's cell as it was.", "In our tests the cohesive energies of 22 transition metals missed by 0.4 eV per atom on average, and a compound carries its elements' errors in proportion.", "The states at the Fermi level are averaged over about 0.1 eV.", "The formation energy is relative to hcp Mg, ferromagnetic fcc Ni and fcc Pt.", "r²SCAN can give a metal moments that are too large, or that the real one lacks, and can choose the wrong order."], "values": {"formation_energy_eV_per_atom": -0.496, "energy_above_hull_meV_per_atom": 46, "cohesive_energy_eV_per_atom": 4.93, "band_gap_eV": 0.0, "states_at_fermi_level_per_eV_per_atom": 0.63, "unenhanced_sommerfeld_coefficient_mJ_per_K2_per_mol_of_atoms": 1.47, "density_g_per_cm3": 13.79, "volume_Å3_per_atom": 14.24, "magnetic_order": "ferromagnetic", "kind_of_order_is_decided_in_this_method": true, "net_moment_μB_per_formula_unit": 1.36, "formation_energy_with_spin_orbit_eV_per_atom": -0.474, "band_gap_with_spin_orbit_eV": 0.0, "states_at_fermi_level_with_spin_orbit_per_eV_per_atom": 0.63, "dimensions_of_bonding": 3, "is_polar": false, "nearest_neighbours_Å": {"Mg–Pt": 2.69, "Ni–Pt": 2.69}, "neighbours": {"Mg": "8 Pt at 2.69 Å and 4 Ni at 2.79 Å [cuboctahedron]", "Ni": "8 Pt at 2.69 Å and 4 Mg at 2.79 Å [cuboctahedron]", "Pt": "4 Mg at 2.69 Å, 4 Ni at 2.69 Å and 4 Pt at 2.79 Å [cuboctahedron]"}, "shortest_distances_of_other_pairs_Å": {"Mg–Mg": 3.95, "Ni–Ni": 3.95}, "lowest_mixture_of_other_formulas": [{"formula": "MgPt3", "space_group": "Pm-3m", "share_of_atoms": 0.333, "formation_energy_eV_per_atom": -0.625, "structure_is_from": "the Materials Project"}, {"formula": "MgPt", "space_group": "P4/mmm", "share_of_atoms": 0.333, "formation_energy_eV_per_atom": -0.912, "structure_is_by_analogy": true}, {"formula": "Ni3Pt", "space_group": "Pm-3m", "share_of_atoms": 0.333, "formation_energy_eV_per_atom": -0.09, "structure_is_from": "the Materials Project"}], "energy_above_that_mixture_meV_per_atom": 46}, "structure": {"cell": {"a": 3.951, "c": 7.299}, "sites": [["Mg", "2a", 0, 0, 0], ["Ni", "2b", 0, 0, 0.5], ["Pt", "4d", 0, 0.5, 0.25]], "relaxed_in": "r²SCAN", "before_relaxation": {"source": "a calculated one from the Alexandria database", "space_group": "I4/mmm", "cell": {"a": 3.973, "c": 7.402}, "sites": [["Mg", "2a", 0, 0, 0], ["Ni", "2b", 0, 0, 0.5], ["Pt", "4d", 0, 0.5, 0.25]]}}, "notes_on_the_results": {"notes": ["Another structure of this formula, one built by analogy with a form of MgMnPt₂, in space group Fm-3m, lies 68 meV per atom above the crystal."]}, "run_times": {"relaxation_and_ground_state": ["The learned potential PET-OMat, first guess at the structure, which DFT may not use (4 atoms): 11 s on 4 vCPUs (AMD EPYC).", "Our DFT code, r²SCAN single point, 9 runs: from 7 s (4 atoms, 147 k-points, spin-polarised) to 33 s (16 atoms, 200 k-points, spin-polarised, light settings) on 4 vCPUs (Intel Xeon), summing to 2.2 min.", "Our DFT code, r²SCAN single point, 4 runs (spin-polarised): from 27 s (16 atoms, 256 k-points, light settings) to 87 s (16 atoms, 972 k-points) on 16 vCPUs (Intel Xeon), summing to 3.0 min.", "Our DFT code, r²SCAN relaxation (4 atoms, 800 k-points, spin-polarised, 5 steps): 22 s on 4 vCPUs (Intel Xeon).", "Our DFT code, r²SCAN relaxation, 2 runs (spin-polarised): 14 s (8 atoms, 384 k-points, 4 steps) and 22 s (4 atoms, 3,888 k-points, 5 steps) on 16 vCPUs (Intel Xeon).", "Our DFT code, r²SCAN single point with band energies (4 atoms, 3,888 k-points, bands at 301 k-points, spin-polarised): 15 s on 16 vCPUs (Intel Xeon).", "Our DFT code, r²SCAN single point with density of states (4 atoms, 15×15×15 k-mesh, spin-polarised): 15 s on 16 vCPUs (Intel Xeon).", "Our DFT code, r²SCAN+SOC single point with density of states (4 atoms, 15×15×15 k-mesh): 61 s on 16 vCPUs (Intel Xeon).", "Together these used 93 vCPU-minutes."]}}